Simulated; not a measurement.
{"formula": "NbP", "space_group": "P-6m2", "property": "surface energy and work function", "of": {"face": "(1 0 -1 1)", "terminations": ["P, with Nb at 0.36 Å beneath it as cut", "Nb, with P at 0.36 Å beneath it as cut"]}, "method": {"name": "r²SCAN on a slab", "program": "dft", "known_error": "In our r²SCAN tests, work functions were 0.2 eV too low on average and up to 0.7 (37 faces of 16 crystals), and five elements' mean surface energies within 21% of measurement; compounds' are untested."}, "notes": ["The surface stress is rough: in our test on one face of a metal, it went from 0.8 to 1.9 N/m with the mesh and the thickness.", "The cut breaks 20.4 Nb–Nb (3.33 Å) and 20.4 Nb–P (2.54 Å) bonds per nm², for the two new faces together.", "The slab's two sides differ, so its energy and stress are their means, and any pair of numbers is in the order of the terminations.", "The slab is bare and stoichiometric. A learned potential (PET-OMat) chose its cut and starting positions, from which r²SCAN relaxed it, with its middle held. A reconstruction may have been missed, and no other thickness was tried."], "caution": "The crystal's structure or ground state is in some doubt; see the notes after the results.", "structure": {"cell": {"a": 3.334, "c": 3.327}, "sites": [["Nb", "1a", 0, 0, 0], ["P", "1d", "1/3", "2/3", 0.5]], "relaxed_in": "r²SCAN", "starting_structure": "a calculated one from the Open Quantum Materials Database", "slab": {"atoms": 14, "thickness_A": 15.3, "surface_cell": {"a": 3.33, "b": 4.71, "gamma": 69.3}}}, "values": {"mean_surface_energy_J_per_m2": 2.19, "work_function_eV": [4.49, 3.59], "mean_tensile_surface_stress_averaged_over_directions_N_per_m": 2.3, "outer_atoms_move_out_from_slab_middle_A": [{"P": 0.04}, {"Nb": -0.17}]}, "ground_state": {"method": "r²SCAN", "program": "dft", "energy_above_hull_meV_per_atom": 11, "magnetic_order": "none"}, "notes_on_the_results": {"notes": ["The remaining notes are on the crystal's structure and ground state.", "The crystal lies 11 meV per atom above another structure of this formula, one from the Materials Project in space group I4_1md."]}, "run_times": {"this_property": ["The learned potential PET-OMat, first guess at the structure, which DFT may not use (2 atoms): 9 s on 4 vCPUs (AMD EPYC).", "The learned potential PET-OMat, screening and relaxations of candidate slabs, 3 runs (at most 112 atoms): from 19 s (1 face) to 73 s (12 faces) on 16 vCPUs, summing to 2.0 min.", "r²SCAN relaxation in a fixed cell, 4 runs (cell with vacuum, 5 steps): from 11 s (10 atoms, 121 k-points) to 31 s (20 atoms, 77 k-points) on 16 vCPUs (AMD EPYC), summing to 77 s.", "r²SCAN single point, 2 runs (cell with vacuum): 23 s (14 atoms, 289 k-points) and 42 s (20 atoms, 170 k-points) on 16 vCPUs (AMD EPYC).", "r²SCAN single point, 6 runs: from 11 s (2 atoms, 5,780 k-points) to 91 s (2 atoms, 8,670 k-points) on 4 vCPUs (AMD EPYC), summing to 3.8 min.", "Together these used 86 vCPU-minutes.", "These runs were for 4 cuts of its faces together."]}}